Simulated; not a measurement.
{"formula": "ZnBe2Se3", "space_group": "Cc", "property": "piezoelectric response", "method": {"name": "r²SCAN, from the Berry phases and stresses of strained cells, the Born charges and the vibrations at Γ, at 0 K", "program": "dft", "known_error": "In our tests of r²SCAN on three crystals like wurtzite, d₃₃ was 2 to 20% from the measured one, and a soft crystal's coefficients, or those whose electrons' and atoms' parts largely cancel, can be much further off."}, "notes": ["The coefficients are the independent ones of one domain, in Voigt's notation, with x along a and y in the plane of a and b. e is for a held strain, and d for a free crystal.", "The remaining notes are on the crystal's structure and ground state.", "The gap in r²SCAN is typically 20 to 30% too narrow, by our tests."], "caution": "Some of these results are doubtful; see the notes after them.", "structure": {"cell": {"a": 6.517, "b": 11.322, "c": 6.505, "beta": 109.1}, "sites": [["Zn", "4a", 0, 0.0863, 0], ["Be", "4a", 0.0002, 0.4167, 0.9986], ["Be", "4a", 0.498, 0.2457, 0.998], ["Se", "4a", 0.3606, 0.4049, 0.1066], ["Se", "4a", 0.3651, 0.2379, 0.6299], ["Se", "4a", 0.3952, 0.0817, 0.1318]], "relaxed_in": "r²SCAN", "starting_structure": "a calculated one from the Alexandria database"}, "values": {"largest_longitudinal_e_C_per_m2": 0.18, "largest_longitudinal_d_pC_per_N": 1.6, "largest_shear_d_pC_per_N": 2.6, "size_of_hydrostatic_d_pC_per_N": 0.1, "largest_longitudinal_g_mV_m_per_N": 21.2, "largest_thickness_coupling_k2_percent": 0.3, "largest_shear_thickness_coupling_k2_percent": 0.5, "largest_clamped_film_e31f_C_per_m2": 0.15, "largest_harvesting_figure_GPa": 0.3, "e_C_per_m2": {"e11": -0.12, "e12": 0.11, "e13": 0.0, "e15": -0.08, "e24": -0.07, "e26": 0.1, "e31": -0.09, "e32": -0.11, "e33": 0.18, "e35": 0.0}, "d_pC_per_N": {"d11": -1.0, "d12": 0.9, "d13": 0.0, "d15": -1.4, "d24": -1.3, "d26": 1.8, "d31": -0.7, "d32": -0.9, "d33": 1.6, "d35": -0.2}, "elastic_constants_GPa": {"C11": 144, "C12": 44.9, "C13": 34.9, "C22": 145, "C23": 35.2, "C33": 150, "C44": 40.7, "C55": 39.8, "C66": 49.6, "C15": 13.2, "C25": -12.4, "C35": 0.8, "C46": -12.5}}, "ground_state": {"method": "r²SCAN", "program": "dft", "energy_above_hull_meV_per_atom": 14, "magnetic_order": "none"}, "notes_on_the_results": {"notes": ["The longitudinal e is largest in size along (x, y, z) = (−0.01, 0.00, 1.00), at +0.18 C/m². Of that, +0.78 comes from the electrons with the atoms held, and −0.60 from the atoms' shifts.", "A plate's most nearly longitudinal thickness vibration has a coupling k² of up to 0.3%, with the plate's normal along (x, y, z) = (−0.02, 0.00, 1.00). Along it, the static permittivity with the cell held is 8.3, and the stiffness against stretching is 150 GPa. A shear thickness vibration's k² is up to 0.5%, with the normal along (x, y, z) = (0.57, 0.00, 0.82). Its motion is along (x, y, z) = (0.82, 0.00, −0.57), with an e of 0.15 C/m² in size and a stiffness at zero field of 58.1 GPa. The static permittivity along that normal is 8.3.", "In a film that its substrate holds in the plane, the transverse coefficient e₃₁,f, which is the charge on its faces for a stretch in the plane, is up to 0.15 C/m² in size, with the film's normal along (x, y, z) = (−0.75, 0.00, 0.66). With that normal, e₃₁,f is −0.15 C/m² for a stretch along (x, y, z) = (0.00, 1.00, 0.00), against +0.14 for one across that. Of the −0.15, −0.67 comes from the electrons with the atoms held, and +0.52 from the atoms' shifts. The harvesting figure e₃₁,f²/ε is up to 0.3 GPa, with the normal along (x, y, z) = (−0.76, 0.00, 0.65), where the film's relative permittivity is 8.2.", "In size, the largest longitudinal d is 1.6 pC/N, along (x, y, z) = (−0.02, 0.00, 1.00). The largest voltage coefficient g of a plate with electrodes on its faces, which is d over the free crystal's permittivity, both along its normal, is 21.2 mV m/N, along (x, y, z) = (−0.03, 0.00, 1.00). The largest shear coefficient of any cut is 2.6 pC/N in size, with the field along (x, y, z) = (0.56, 0.00, 0.83), and the shear in a plane that contains the field. The hydrostatic coefficient, which is the polarisation that an equal pressure on all sides gives, is 0.1 pC/N in size.", "The electrons' and the atoms' parts largely cancel, so e and the figures that follow from it are rough."]}, "run_times": {"this_property": ["r²SCAN DFPT Γ-point phonons, permittivity and Born charges with their ground state (12 atoms, 36 k-points, further k-points of its own for the field's response): 54 s on 16 vCPUs (AMD EPYC).", "r²SCAN single point with Berry-phase polarisation, 9 runs (12 atoms, 4×4×4 k-mesh): 27 to 47 s each on 4 vCPUs (AMD EPYC), summing to 5.5 min.", "Together these used 36 vCPU-minutes."]}}